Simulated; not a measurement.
{"formula": "ErAgTe2", "space_group": "P-42_1m", "property": "electronic permittivity and Born charges", "method": {"name": "HSE06 perturbation theory, with the ions held, on the structure from r²SCAN+rVV10", "program": "our DFT code", "known_error": "In our tests of HSE06 on 19 crystals without moments, the electronic permittivity was typically 2% from the measured one, and at worst 35% too low, but no tested crystal had 4f in the core."}, "notes": ["The indices and the reflectance, at normal incidence, hold well below the gap and above the vibrations, and the polarisability is by Clausius and Mossotti's relation. A single permittivity is a mean over directions, and the single index and the reflectance follow from the mean electronic permittivity. The principal indices are listed lowest first, and the birefringence is their spread.", "Tensors have x along a and y in the plane of a and b, and a Born tensor is that of the atom at its site's listed position, with a row for each direction of the field.", "The structure's stability wasn't tested in HSE06.", "The values leave out spin–orbit coupling.", "The remaining notes are on the crystal's structure and ground state.", "Only estimates put some other structures of this formula higher, so one may still be lower. They rest partly on a stored DFT result in VASP's r²SCAN+rVV10, shifted by a fit to the scale of our DFT code's r²SCAN+rVV10, and partly on a structure that a learned potential relaxed, and DFT didn't.", "Er is calculated as trivalent, with its 4f electrons held in the core, so their moment and levels are left out. Its PAW file is pslibrary's, regenerated with an added f projector that was set by agreement with VASP.", "r²SCAN+rVV10 puts Cu's and Ag's filled d levels too high, so such a compound's gap is typically 0.6 to 1.1 eV too narrow, and can close.", "The ground state's values with spin–orbit coupling are our DFT code's without it, plus the changes that VASP finds in r²SCAN, since our DFT code can't add it with our PAW files that hold 4f electrons in the core."], "caution": "Some of these results are doubtful; see the notes after them.", "structure": {"cell": {"a": 7.056, "c": 4.588}, "sites": [["Ag", "2a", 0, 0, 0], ["Er", "2c", 0, 0.5, 0.1968], ["Te", "4e", 0.2026, 0.7026, 0.7096]], "relaxed_in": "r²SCAN+rVV10", "starting_structure": "a calculated one from the Materials Project"}, "values": {"electronic_permittivity": 9.25, "refractive_index": 3.04, "principal_refractive_indices": [2.954, 3.084, 3.084], "birefringence": 0.129, "reflectance_below_the_gap": 0.255, "electronic_polarisability_Å3_per_formula_unit": 20.0, "electronic_permittivity_tensor": [[9.51, 0, 0], [0, 9.51, 0], [0, 0, 8.73]], "born_charges_e": [{"site": "Ag", "mean": 0.96, "tensor": [[1.09, 0.09, 0], [-0.09, 1.09, 0], [0, 0, 0.71]]}, {"site": "Er", "mean": 4.24, "tensor": [[4.15, -0.3, 0], [-0.3, 4.15, 0], [0, 0, 4.41]]}, {"site": "Te", "mean": -2.6, "tensor": [[-2.62, -0.92, -0.1], [-0.92, -2.62, -0.1], [0.01, 0.01, -2.56]]}]}, "ground_state": {"method": "r²SCAN+rVV10", "program": "our DFT code", "energy_above_hull_meV_per_atom": 0, "magnetic_order_without_4f_moments": "none"}, "notes_on_the_results": {"notes": ["Our DFT code puts the error of ε∞ from its k-points at 0.11, or 1.2% of its mean, which is within the 5% that we allow.", "Where the gap without exact exchange is narrow or closed, as it is here, HSE06's electronic permittivity can be far off."]}, "run_times": {"this_property": ["Our DFT code, HSE06 single point (8 atoms, 45 k-points): 39 s on 16 vCPUs (AMD EPYC).", "Our DFT code, HSE06 DFPT permittivity and Born charges with their ground state (8 atoms, 45 k-points, 768-point k-mesh for the field's response in a reduced basis, 12-point k-mesh for the exact exchange in that response): 9.2 min on 32 vCPUs (AMD EPYC).", "Together these used 5.1 vCPU-hours."]}}